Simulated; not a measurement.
{"formula": "C13H13N3O4", "space_group": "Pc", "property": "relaxed structure and formation energy", "method": {"name": "r²SCAN+rVV10", "program": "dft", "known_error": "On molecular and organic crystals with hydrogen in our tests, none with a Hubbard U, it put 14 formation energies 0.1 eV per atom below their measured enthalpies, and made volumes 5% too small, on average. Its competing phases and elements may have used any of our builds. Put on one zero, their energies agreed within 0.13 meV per atom in nine of ten, but about one magnetic run in fifty ended in another state."}, "notes": ["The hull is built from a list of measured and predicted phases of these elements, in the same method. Most of those were relaxed by a learned potential and then loosely by DFT, which in a few left the potential's cell as it was.", "The formation energy leaves out zero-point energy, which matters with so much hydrogen, and in our tests those of compounds rich in N–H bonds lay 0.06 to 0.19 eV per atom below their measured enthalpies.", "The cohesive energy is relative to free atoms, and not to free molecules.", "An organic compound can lie far above the hull and still keep, since its bonds change only over high barriers.", "The groups are judged by their atoms' distances, and leave out bonds to metals.", "A label such as C1 counts that element's sites, in the structure's order.", "The formation energy is relative to graphite, H₂ molecules, O₂ molecules and N₂ molecules.", "Our list of phases has no other structure of this formula, so none was compared."], "caution": "Some of these results are doubtful; see the notes after them.", "structure": {"cell": {"a": 13.821, "b": 3.764, "c": 12.652, "beta": 115.55}, "sites": [["C", "2a", 0, 0.0038, 0], ["C", "2a", 0.0946, 0.1211, 0.1082], ["C", "2a", 0.1011, 0.0571, 0.2213], ["C", "2a", 0.1792, 0.2986, 0.1039], ["C", "2a", 0.1876, 0.168, 0.3201], ["C", "2a", 0.2725, 0.3532, 0.3107], ["C", "2a", 0.4739, 0.1068, 0.72], ["C", "2a", 0.5655, 0.0581, 0.2024], ["C", "2a", 0.5663, 0.0638, 0.0926], ["C", "2a", 0.6519, 0.2019, 0.299], ["C", "2a", 0.6521, 0.2095, 0.0786], ["C", "2a", 0.7401, 0.3371, 0.2877], ["C", "2a", 0.7386, 0.3373, 0.1771], ["H", "2a", 0.0084, 0.0758, 0.921], ["H", "2a", 0.0362, 0.0847, 0.7292], ["H", "2a", 0.1832, 0.3653, 0.0225], ["H", "2a", 0.1935, 0.1184, 0.4071], ["H", "2a", 0.3243, 0.4528, 0.6872], ["H", "2a", 0.3715, 0.4095, 0.485], ["H", "2a", 0.4128, 0.3818, 0.8845], ["H", "2a", 0.5, 0.0459, 0.5171], ["H", "2a", 0.6492, 0.207, 0.3831], ["H", "2a", 0.6517, 0.2219, -0.0069], ["H", "2a", 0.8078, 0.4454, 0.3619], ["H", "2a", 0.9262, 0.124, 0.9952], ["H", "2a", 0.989, 0.283, 0.5], ["O", "2a", 0.3976, 0.2469, 0.632], ["O", "2a", 0.4798, 0.0989, 0.8213], ["O", "2a", 0.8215, 0.459, 0.5646], ["O", "2a", 0.9127, 0.4588, 0.7532], ["N", "2a", 0.2644, 0.4079, 0.2015], ["N", "2a", 0.3569, 0.4823, 0.4016], ["N", "2a", 0.8303, 0.4826, 0.164]], "relaxed_in": "r²SCAN+rVV10", "before_relaxation": {"source": "a measured one from the Crystallography Open Database", "space_group": "Pc", "cell": {"a": 13.684, "b": 4.025, "c": 12.706, "beta": 114.94}, "sites": [["C", "2a", 0, 0.0065, 0], ["C", "2a", 0.0942, 0.1223, 0.1068], ["C", "2a", 0.1024, 0.0551, 0.219], ["C", "2a", 0.1752, 0.3029, 0.1013], ["C", "2a", 0.1868, 0.1628, 0.3151], ["C", "2a", 0.2691, 0.3524, 0.305], ["C", "2a", 0.4661, 0.1165, 0.712], ["C", "2a", 0.5576, 0.0527, 0.196], ["C", "2a", 0.5615, 0.0622, 0.0878], ["C", "2a", 0.6399, 0.1981, 0.2899], ["C", "2a", 0.6465, 0.2105, 0.0754], ["C", "2a", 0.7273, 0.3425, 0.2792], ["C", "2a", 0.728, 0.3435, 0.1712], ["H", "2a", 0.014, 0.046, 0.9331], ["H", "2a", 0.0501, 0.077, 0.7272], ["H", "2a", 0.1771, 0.355, 0.0302], ["H", "2a", 0.1961, 0.104, 0.3932], ["H", "2a", 0.3171, 0.465, 0.6872], ["H", "2a", 0.3641, 0.403, 0.4652], ["H", "2a", 0.4011, 0.413, 0.8772], ["H", "2a", 0.5071, 0.045, 0.5252], ["H", "2a", 0.6331, 0.177, 0.3642], ["H", "2a", 0.6501, 0.227, 0.0032], ["H", "2a", 0.7841, 0.417, 0.3412], ["H", "2a", 0.9366, 0.1261, 0.992], ["H", "2a", 0.9891, 0.2269, 0.5063], ["O", "2a", 0.3911, 0.2415, 0.6254], ["O", "2a", 0.4721, 0.121, 0.8122], ["O", "2a", 0.817, 0.4802, 0.5628], ["O", "2a", 0.8964, 0.4109, 0.7448], ["N", "2a", 0.2601, 0.4139, 0.1971], ["N", "2a", 0.3523, 0.4779, 0.3951], ["N", "2a", 0.8203, 0.4937, 0.1591]]}}, "values": {"formation_energy_eV_per_atom": -0.216, "energy_above_hull_meV_per_atom": 269, "cohesive_energy_eV_per_atom": 4.95, "band_gap_eV": 1.93, "gap_is_direct": false, "least_direct_gap_eV": 1.97, "density_g_per_cm3": 1.54, "volume_Å3_per_atom": 9.0, "magnetic_order": "none", "covalent_groups_of_non_metals_per_formula_unit": {"C6H9N2": 1, "C7H4NO4": 1}, "dimensions_of_bonding": 0, "is_polar": true, "nearest_neighbours_Å": {"H–N": 1.02, "C–H": 1.08, "O–N": 1.23, "C–O": 1.25, "C–N": 1.33, "C–C": 1.37}, "neighbours": {"C1": "3 H at 1.09 Å and 1 C at 1.50 Å", "C2 and C8": "3 C at 1.37 to 1.51 Å", "C3, C5, C9, C10, C11 and C12": "1 H at 1.08 to 1.09 Å and 2 C at 1.37 to 1.42 Å (C–C–C 118 to 121°)", "C4": "1 H at 1.08 Å, 1 N at 1.35 Å and 1 C at 1.37 Å (N–C–C 122°)", "C6": "2 N at 1.33 and 1.35 Å and 1 C at 1.41 Å", "C7": "2 O at 1.25 and 1.27 Å (125° apart) and 1 C at 1.51 Å", "C13": "2 C at 1.39 Å and 1 N at 1.45 Å", "H1, H2, H3, H4, H8, H9, H10, H11, H12 and H13": "1 C at 1.08 to 1.09 Å", "H5": "1 N at 1.06 Å, facing 1 O at 1.65 Å (N–H···O 166°)", "H6 and H7": "1 N at 1.02 Å, facing 1 O at 1.81 to 1.84 Å (N–H···O 165 to 176°)", "O1 and O2": "1 C at 1.25 to 1.27 Å", "O3 and O4": "1 N at 1.23 Å", "N1": "1 H at 1.06 Å and 2 C at 1.35 Å (C–N–C 123°)", "N2": "2 H at 1.02 Å (121° apart) and 1 C at 1.33 Å", "N3": "2 O at 1.23 Å (123° apart) and 1 C at 1.45 Å"}, "lowest_mixture_of_other_formulas": [{"formula": "C", "share_of_atoms": 0.364}, {"formula": "(NH4)2CO3·H2O", "space_group": "Pnma", "share_of_atoms": 0.258, "formation_energy_eV_per_atom": -0.855, "structure_is_from": "OQMD"}, {"formula": "NH3·H2O", "space_group": "Pbca", "share_of_atoms": 0.212, "formation_energy_eV_per_atom": -0.675}, {"formula": "NH4CH2O2N", "space_group": "Ibam", "share_of_atoms": 0.167, "formation_energy_eV_per_atom": -0.731, "structure_is_from": "the Materials Project"}], "energy_above_that_mixture_meV_per_atom": 269}, "measured": ["Measured at 100 K: a = 13.684 Å, b = 4.025 Å, c = 12.706 Å and β = 114.94° (Hemamalini and Fun, Acta Crystallographica E, 2010; COD 2225377). The relaxed volume is 6.4% smaller. In the measured cell, the relaxed fractional coordinates put every atom within 0.28 Å of its measured place."], "notes_on_the_results": {"notes": ["DFT reaches this structure both by itself and after a learned potential has taken the relaxation's first steps. No distortion of lower symmetry was looked for, except any that an order of spins or orbitals brings, so the crystal may be unstable against one.", "Its volume ends 6% smaller and its cell's b ends 6% shorter than in the measured structure from which it began. The calculation leaves out thermal and zero-point expansion.", "The strongest bonds, judged by their lengths, form separate C₆H₉N₂ and C₇H₄O₄N groups, and the shortest contact between those is H–O at 1.65 Å. Between atoms other than H it is O–N at 2.69 Å.", "No moments survive from a start with parallel spins.", "The band gap is indirect, from a point near k = (0.25, 0.25, 0) to the zone-boundary point k = (0, 0.5, 0). The least direct gap lies at the zone-boundary point k = (0, 0.5, 0). Here k is in the reciprocal axes of the conventional cell.", "In our tests on crystals of molecules, so narrow a gap in r²SCAN+rVV10 was typically 25 to 40% narrower than HSE06's, which may itself be too narrow."]}, "run_times": {"relaxation_and_ground_state": ["The learned potential PET-MAD, first guess at the structure, which DFT may not use (66 atoms): 42 s on 4 vCPUs (Intel Xeon).", "r²SCAN+rVV10 single point, 2 runs (66 atoms, spin-polarised): 19 s (16 k-points) and 25 s (18 k-points) on 16 vCPUs.", "r²SCAN+rVV10 relaxation, 5 runs (66 atoms): from 10 s (18 k-points, 2 steps) to 51 s (16 k-points, 18 steps) on 16 vCPUs (AMD EPYC), summing to 2.2 min.", "r²SCAN+rVV10 single point with band energies, 2 runs (66 atoms, 18 k-points): 16 s (bands at 14 k-points) and 29 s (bands at 51 k-points) on 16 vCPUs.", "Together these used 63 vCPU-minutes."]}}